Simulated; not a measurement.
{"material": "amorphous Si₅₈Al₃₀Zr₁₂ oxynitride with 35% N", "nominal_atomic_percent": {"Al": 11.65, "N": 21.4, "O": 39.75, "Si": 22.53, "Zr": 4.66}, "how_its_cells_were_made": "The learned potential PET-MAD-S 1.6 cooled 6 melts of about 102 atoms (starting temperature 3600 to 4300 K) at 80 to 94 K/ps, with its pressure corrected to DFT's, to 45% of their starting temperature, and then to 300 K in a few ps. VASP, in r²SCAN+rVV10 without spin, then relaxed each glass's atoms and volume at 0 K. Springs kept the hot anions from pairing. So fast a quench leaves more disorder than a real glass has, and the composition may really crystallise or unmix.", "cell": "Number 5 of 6. One cell's values scatter about the glass's.", "atoms_in_the_cell": {"Al": 12, "N": 22, "O": 41, "Si": 23, "Zr": 5}, "structure": {"method": "A learned potential's quench, last relaxed in r²SCAN+rVV10 by our DFT code.", "cubic_cell_side_angstrom": 10.687, "positions_angstrom": {"Al": [[3.34, 6.72, 6.84], [6.0, 3.08, 0.25], [9.66, 4.71, 1.63], [9.15, 7.5, 0.5], [6.1, 8.37, 0.93], [9.83, 10.68, 6.89], [6.09, 7.23, 8.55], [4.7, 5.31, 9.55], [8.94, 6.01, 7.09], [9.31, 4.51, 9.34], [3.05, 3.08, 9.16], [2.46, 1.41, 6.5]], "N": [[10.31, 3.18, 10.14], [0.81, 1.15, 5.55], [8.29, 9.96, 7.67], [1.39, 7.58, 9.04], [5.28, 9.61, 7.52], [2.88, 6.3, 2.72], [6.43, 5.94, 4.21], [2.76, 8.42, 6.67], [2.28, 2.43, 0.16], [9.92, 7.75, 6.86], [8.89, 5.49, 0.15], [6.4, 5.86, 9.64], [3.53, 0.22, 5.54], [0.8, 4.56, 1.65], [4.9, 3.44, 9.35], [2.93, 3.2, 6.23], [6.35, 9.82, 1.96], [5.8, 1.85, 1.57], [10.54, 0.62, 2.74], [1.8, 4.41, 4.35], [4.5, 0.11, 10.49], [1.85, 4.57, 9.4]], "O": [[7.58, 7.27, 7.61], [9.24, 9.1, 1.7], [7.64, 2.65, 10.09], [2.59, 1.52, 8.34], [6.91, 10.13, 5.38], [4.58, 4.01, 3.95], [9.3, 1.7, 6.83], [8.88, 5.67, 5.41], [8.76, 5.48, 2.83], [9.71, 2.74, 4.32], [0.41, 6.49, 3.76], [0.65, 10.05, 7.78], [9.36, 0.68, 0.32], [0.81, 9.84, 0.33], [4.47, 6.48, 8.14], [2.7, 8.18, 0.67], [3.87, 0.01, 2.49], [10.27, 5.64, 8.39], [6.5, 1.32, 7.38], [2.99, 9.59, 8.95], [9.05, 8.22, 9.59], [3.87, 5.97, 5.44], [5.5, 1.22, 4.12], [4.77, 8.61, 4.89], [0.21, 3.75, 6.49], [4.9, 7.47, 1.79], [2.98, 2.04, 3.7], [7.02, 3.33, 3.81], [0.19, 7.27, 0.8], [5.63, 8.51, 9.84], [7.41, 7.24, 1.06], [1.14, 9.29, 4.18], [8.42, 7.82, 4.03], [1.8, 5.74, 7.03], [8.25, 4.43, 7.91], [7.94, 1.1, 3.19], [9.08, 2.86, 1.73], [6.45, 4.51, 1.18], [9.63, 10.1, 5.03], [6.05, 4.0, 6.21], [3.7, 5.78, 0.15]], "Si": [[6.48, 2.0, 3.11], [7.21, 5.68, 0.38], [8.09, 6.16, 4.09], [3.94, 0.75, 3.97], [3.47, 6.85, 1.28], [1.65, 4.34, 6.04], [1.24, 8.14, 0.01], [1.16, 5.9, 8.61], [9.08, 2.26, 0.1], [4.66, 9.71, 9.17], [5.16, 0.26, 1.42], [3.18, 3.42, 4.5], [10.17, 10.34, 1.3], [6.03, 4.35, 4.63], [8.8, 8.4, 8.01], [1.46, 5.46, 3.03], [9.39, 1.88, 3.03], [0.39, 0.01, 4.33], [1.78, 8.89, 7.95], [4.08, 9.42, 6.12], [6.81, 10.45, 6.99], [1.17, 3.75, 0.15], [10.31, 2.39, 5.81]], "Zr": [[7.62, 9.68, 3.62], [4.58, 6.89, 3.91], [6.6, 3.2, 7.89], [10.41, 7.92, 4.9], [2.42, 0.58, 10.27]]}}, "density": {"method": "The volume that VASP's r²SCAN+rVV10 gave after the learned potential's quench.", "known_error": "It was 4% from the measured density (root mean square) in 45 oxide glasses and dense films.", "g_per_cm3": 3.25}, "thermal_conductivity": {"method": "Calculated by the harmonic theory of Allen and Feldman, in r²SCAN+rVV10 without spin, by our plane-wave PAW DFT code. That relaxed the cell's atoms again at its volume, to 0.003 eV/Å, and found its force constants by perturbation theory, at 500 eV and Γ. They were interpolated to 4×4×4 wavevectors, with the long-ranged forces of the Born charges. A mode's diffusivity sums its couplings to the others by the heat flux, and we gave that sum's delta function a Gaussian's standard deviation of 1.5 meV, which is four spacings of the lower half of the modes. The modes have Bose–Einstein statistics, and the structure is frozen at every temperature. Anharmonicity, the long free paths of sound waves, any electrons' heat and a film's interfaces are left out.", "known_error": "It usually reads low, and it failed its check on films. For about 55 bulk oxide glasses at room temperature, it gave a median 0.8 of the measured value, and 0.65 to 1.1 for eight in ten. About a quarter of those were measured as diffusivities, which we multiplied by our own heat capacities. For 19 oxide and nitride films the median was 0.8 too, but that range was 0.5 to 1.6, and it predicted the changes between one laboratory's films no better than assuming none. In–Zn and In–Ga–Zn oxides read 0.45 to 0.75, and no oxide of Hf or Zr could be checked. Other temperatures are nearly unchecked, and the cold values can be much lower still, as Si₃N₄'s was at 100 K.", "at_300_k_w_per_m_k": 1.04, "along_x_y_and_z_at_300_k_w_per_m_k": [1.01, 1.1, 1.02], "by_temperature_w_per_m_k": {"100 K": 0.441, "150 K": 0.664, "200 K": 0.829, "250 K": 0.951, "300 K": 1.04, "400 K": 1.17, "500 K": 1.24, "600 K": 1.29}}, "dielectric_response": {"method": "Perturbation theory in r²SCAN+rVV10 by our DFT code, on a shifted 2×2×2 mesh, with the ions' part from the harmonic modes at Γ. One soft mode can dominate that part in a cell.", "known_error": "These weren't themselves checked against measurements. In 356 oxide cells both constants were a median 2% above those of a method in VASP, whose static constant erred by about 25% against measured oxides. That one was 1.6 to 1.8 times too high for five of nine films with much La or Zr, and only 0.4 to 0.6 of the four highest measured constants, those of Nb₂O₅, SrTa₂O₆, LaLuO₃ and a bismuth borate.", "electronic_dielectric_constant": 3.39, "static_dielectric_constant": 9.14, "mean_born_charges_e": {"Al": 2.81, "N": -2.33, "O": -1.98, "Si": 3.31, "Zr": 4.47}}, "run_times": ["r²SCAN+rVV10 relaxation, perturbation theory with a field and Allen–Feldman sums in our DFT code (103 atoms): 472 s on 16 vCPUs (AMD EPYC)."]}